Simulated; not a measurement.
{"formula": "RbNaLiAs", "space_group": "R3m", "property": "band gap", "method": {"name": "HSE06, without phonons or spin–orbit coupling, but for the values that name the coupling", "program": "dft", "known_error": "In our tests on 27 semiconductors to which it gave under 1 eV, HSE06 missed the measured gap by 0.2 eV on average."}, "notes": ["The change that spin–orbit coupling makes to the gap is from HSE06 made self-consistent with it.", "In our tests on 16 gaps under 4 eV, HSE06 with the coupling was 0.2 eV narrower than measured on average, and it can be 1 eV narrower in an ionic crystal.", "Coordinates of k are in the reciprocal axes of the conventional cell."], "values": {"band_gap_eV": 0.48, "gap_type": "indirect", "valence_top_at": "zone-boundary point k = (0, 0, 1.5)", "conduction_bottom_at": "Γ", "least_direct_gap_eV": 0.52, "least_direct_gap_at": "Γ", "band_gap_with_spin_orbit_eV": 0.39, "least_direct_gap_with_spin_orbit_eV": 0.43}, "structure": {"cell": {"a": 4.733, "c": 18.502}, "sites": [["Rb", "3a", 0, 0, 0], ["Na", "3a", 0, 0, 0.1822], ["Li", "3a", 0, 0, 0.4634], ["As", "3a", 0, 0, 0.7971]], "relaxed_in": "r²SCAN+rVV10", "starting_structure": "a calculated one from the Alexandria database"}, "ground_state": {"method": "r²SCAN+rVV10", "program": "dft", "energy_above_hull_meV_per_atom": 56, "band_gap_eV": 0.22, "magnetic_order": "none"}, "run_times": {"this_property": ["HSE06 single point with band energies, 2 runs (4 atoms, 196 k-points): 25 s (bands at 3 k-points) and 32 s (bands at 2 k-points) on 16 vCPUs (Intel Xeon).", "r²SCAN+SOC single point with band energies (4 atoms, 108 k-points, with a search for the band edges over many further k-points): 6 s on 16 vCPUs (Intel Xeon).", "HSE06+SOC single point (4 atoms, 196 k-points): 93 s on 16 vCPUs (Intel Xeon).", "HSE06+SOC single point with band energies (4 atoms, 196 k-points, bands at 3 k-points): 3.4 min on 16 vCPUs (Intel Xeon).", "r²SCAN single point, 2 runs (4 atoms): 5 s (108 k-points) and 9 s (320 k-points) on 4 vCPUs (Intel Xeon).", "r²SCAN single point with band energies, 2 runs (4 atoms, 196 k-points): 6 s (bands at 12 k-points) and 18 s (bands at 152 k-points) on 4 vCPUs (Intel Xeon).", "Together these used 98 vCPU-minutes."]}}